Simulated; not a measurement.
{"series": "Interstitials at the basal 90° Shockley partial (C core; double period) in 4H-SiC", "what_changes": "the defect", "about": "These values are gathered from the members' own records, and the series may have further members that aren't given here. A pair of members is compared in the methods that have both. The methods disagree on it if two put it in opposite orders, each by more than any stated margin, and it's otherwise too close to tell if one is within that margin. Signs are counted likewise. A percentage is null where the mean size is within the margin. Agreement between methods doesn't show that they're right.", "quantities": [{"quantity": "the binding energy at the best place found, with the Fermi level at mid-gap unless a note says otherwise, in eV (positive for attraction)", "methods_and_checks": ["Plane-wave PAW DFT, on periodic arrays of dislocations 1 to 4 nm apart. r²SCAN relaxed the structures, and the other methods are single points. This kind of calculation missed its small check against measurements. In Si, r²SCAN binds neutral O 44% and neutral B 90% more strongly than measured, and neutral Au 53% more weakly, though measurements average over sites. A weaker check of sites, mostly against images of nitride alloys, passed with 9 of 10: in eight cases in GaN, AlN and diamond (four from one experiment) r²SCAN puts the solute on the observed side of the core, as its size alone would, and in GaN it picks the dislocation that gathers more Al, but not the one that gathers more Mg. Binding energies in other hosts, and the charge levels, are unchecked."], "members": [{"member": "H", "note": "Its charge is 0 at the core and +1 in the perfect crystal.", "r²SCAN": 2.12, "HSE06": 1.77, "dielectric-dependent r²SCAN hybrid": 2.13}, {"member": "He", "r²SCAN": 0.63, "HSE06": 0.61, "dielectric-dependent r²SCAN hybrid": 0.63}, {"member": "Li", "note": "Its charge is +1 at the core and +1 in the perfect crystal.", "r²SCAN": 0.87, "HSE06": 0.86, "dielectric-dependent r²SCAN hybrid": 0.88}, {"member": "B", "note": "Its charge is −1 at the core and +1 in the perfect crystal. Its record lists doubts.", "r²SCAN": 5.45, "HSE06": 5.05, "dielectric-dependent r²SCAN hybrid": 5.49}, {"member": "C", "r²SCAN": 5.42, "HSE06": 5.49, "dielectric-dependent r²SCAN hybrid": 5.47}, {"member": "N", "r²SCAN": 4.2, "HSE06": 4.2, "dielectric-dependent r²SCAN hybrid": 4.26}, {"member": "O", "note": "Its charge is +1 at the core and 0 in the perfect crystal. Its record lists doubts.", "r²SCAN": 4.78, "HSE06": 4.76, "dielectric-dependent r²SCAN hybrid": 4.92}, {"member": "F", "note": "Its charge is 0 at the core and −1 in the perfect crystal.", "r²SCAN": 2.0, "HSE06": 2.05, "dielectric-dependent r²SCAN hybrid": 2.12}, {"member": "Na", "note": "Its charge is +1 at the core and +1 in the perfect crystal.", "r²SCAN": 2.03, "HSE06": 2.01, "dielectric-dependent r²SCAN hybrid": 2.02}, {"member": "Al", "note": "Its charge is +1 at the core and +3 in the perfect crystal.", "r²SCAN": 3.79, "HSE06": 3.46, "dielectric-dependent r²SCAN hybrid": 3.73}, {"member": "Si", "note": "Its charge is +1 at the core and +2 in the perfect crystal.", "r²SCAN": 5.55, "HSE06": 5.33, "dielectric-dependent r²SCAN hybrid": 5.6}, {"member": "Ni", "r²SCAN": 2.61, "HSE06": 2.34, "dielectric-dependent r²SCAN hybrid": 2.55}], "agreement": {"margin": 0.03, "all methods": {"on_each_member's_sign": {"agree": 12, "disagree": 0}, "on_each_pair's_order": {"agree": 61, "disagree": 3, "too_close_to_tell": 2}}, "HSE06 against r²SCAN": {"on_each_member's_sign": {"agree": 12, "disagree": 0}, "on_each_pair's_order": {"agree": 61, "disagree": 3, "too_close_to_tell": 2}, "mean_difference": -0.127, "mean_absolute_difference_as_percent_of_the_mean_size": 4.5, "mean_absolute_difference_in_changes_between_members_as_percent_of_their_mean_size": 9.2}, "dielectric-dependent r²SCAN hybrid against r²SCAN": {"on_each_member's_sign": {"agree": 12, "disagree": 0}, "on_each_pair's_order": {"agree": 63, "disagree": 0, "too_close_to_tell": 3}, "mean_difference": 0.0292, "mean_absolute_difference_as_percent_of_the_mean_size": 1.5, "mean_absolute_difference_in_changes_between_members_as_percent_of_their_mean_size": 3.4}}}]}